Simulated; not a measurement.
{"formula": "Sr2Bi2O2S3", "space_group": "C2/m", "property": "electronic permittivity and Born charges", "method": {"name": "HSE06 perturbation theory, with the ions held, on the structure from r²SCAN", "program": "dft", "known_error": "In our tests of HSE06 on 19 crystals without moments, the electronic permittivity was typically 2% from the measured one, and at worst 35% too low."}, "notes": ["The indices and the reflectance, at normal incidence, hold well below the gap and above the vibrations, and the polarisability is by Clausius and Mossotti's relation. A single permittivity is a mean over directions, and the single index and the reflectance follow from the mean electronic permittivity. The principal indices are listed lowest first, and the birefringence is their spread.", "Tensors have x along a and y in the plane of a and b, and a Born tensor is that of the atom at its site's listed position, with a row for each direction of the field. An element's sites are numbered in the structure's order.", "The structure's stability wasn't tested in HSE06.", "The values leave out spin–orbit coupling.", "The remaining notes are on the crystal's structure and ground state.", "Without spin–orbit coupling, the gap in r²SCAN of a compound of Pb, Bi or Po can be far wider than the real one, as it is in PbTe and Bi₂Te₃.", "With spin–orbit coupling a gap in r²SCAN is usually too narrow, so it needn't be nearer the real one than the gap without."], "structure": {"cell": {"a": 13.143, "b": 3.981, "c": 9.514, "beta": 124.19}, "sites": [["Sr", "4i", 0.0981, 0, 0.3913], ["Bi", "4i", 0.3079, 0, 0.8642], ["O", "4i", 0.313, 0, 0.6509], ["S", "2a", 0, 0, 0], ["S", "4i", 0.3705, 0, 0.2865]], "relaxed_in": "r²SCAN", "starting_structure": "a calculated one, made by putting other elements into a structure from the Materials Project or the Crystallography Open Database and relaxing it with the learned potential PET-OMat"}, "values": {"electronic_permittivity": 6.83, "refractive_index": 2.61, "principal_refractive_indices": [2.108, 2.701, 2.956], "birefringence": 0.847, "reflectance_below_the_gap": 0.199, "electronic_polarisability_Å3_per_formula_unit": 32.4, "electronic_permittivity_tensor": [[6.25, 0, 1.38], [0, 8.74, 0], [1.38, 0, 5.5]], "born_charges_e": [{"site": "Sr", "mean": 2.86, "tensor": [[2.68, 0, 0.48], [0, 2.7, 0], [0.05, 0, 3.19]]}, {"site": "Bi", "mean": 4.44, "tensor": [[3.9, 0, 0.59], [0, 6.38, 0], [0.75, 0, 3.04]]}, {"site": "O", "mean": -2.44, "tensor": [[-2.3, 0, 0.49], [0, -2.13, 0], [0.7, 0, -2.87]]}, {"site": "S1", "mean": -3.39, "tensor": [[-3.27, 0, -0.99], [0, -4.77, 0], [-1.61, 0, -2.12]]}, {"site": "S2", "mean": -3.17, "tensor": [[-2.64, 0, -1.06], [0, -4.57, 0], [-0.7, 0, -2.29]]}]}, "ground_state": {"method": "r²SCAN", "program": "dft", "energy_above_hull_meV_per_atom": 0, "magnetic_order": "none"}, "run_times": {"this_property": ["HSE06 single point (9 atoms, 24 k-points): 11 s on 16 vCPUs (AMD EPYC).", "HSE06 DFPT permittivity and Born charges with their ground state (9 atoms, 24 k-points, further k-points of its own for the field's response): 7.5 min on 16 vCPUs (AMD EPYC).", "Together these used 2.0 vCPU-hours."]}}